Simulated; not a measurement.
{"fragment": "H", "formula": "H", "covered_by": "CH*, 4 in the cell, or 3.9 a nm²", "face": "Ir(111)", "about": "Part of a network of reactions for the thermal atomic layer deposition of Ir on itself. The slab was cut from the crystal at rev-vdW-DF2's lattice (a = 3.859 Å), and is 11.1 Å thick, with its lowest 67% of atoms held. In rev-vdW-DF2's tests of this slab with Cl, CO and an adatom, a finer k-mesh than the energies' moved an energy of adsorption by up to 0.02 eV (1.0%), a wider cell (where the site was the same) by 0.05 eV (2.3%), and more held layers by 0.06 eV (2.9%), where the percentages are of those energies' mean size.", "method": "Plane-wave PAW DFT in our DFT code. rev-vdW-DF2 made the structures and vibrations, from starts that learned potentials proposed, and r²SCAN+rVV10, optB88-vdW and RPBE are single points on those structures. optB88-vdW is close kin to rev-vdW-DF2, so their agreement shows little. RPBE has no dispersion, so it binds large fragments too weakly, to the slab and to each other. A star marks what is adsorbed. Energies are electronic, with no zero-point energy unless they say so. PET-MAD ran with D3 dispersion. The slab is Ir96, with its lowest 64 atoms held, in a cell of 1.03 nm² by 27.5 Å, with a dipole correction. Its k-mesh is 2×2 shifted for structures and 3×3 shifted for energies, which are extrapolated from a Gaussian smearing of 0.2 eV. Each energy had a search for lower electronic states. rev-vdW-DF2's also tested for a magnet, and the other methods have spin only where it found one. In a bond or a structure the slab's atoms are marked (s) and the layer's (l), and z is from the slab's highest atom under the layer alone. Atoms count as bonded within 1.22 times the sum of their covalent radii plus 0.1 Å, and hollows of different stacking aren't told apart. Wavenumbers are with the slab held still, so by the reduced mass the stretch of a bond to one of its atoms is too low, by up to about half where that atom is much the lighter. The layer is held still too, so the stretch of a heavy atom's bond to one of its light atoms can be several times too low. The layer's copies are spectators, and whatever the equation names is added to them. Every structure has that same count, which stay whole on the slab but are arranged anew, and its energy is taken against the layer alone, as its own search arranged it, which needn't be the lowest way. What is added can squeeze the spectators into the rest of a small cell, which can cost more than on a wide face at this coverage. Only a metal atom that is added, bare or in a complex, may bond to spectators, and not if one of its ligands is their like. Any other bond to one counts as another species, and so as another step. Whether such a layer would form, or last at a process's temperature, isn't tested here.", "the_layer_alone_in_rev-vdW-DF2": {"copies_by_their_bonds": {"C to 3 Ir": 4}}, "known_errors": ["Against 9 binding energies of H, O and small molecules on Ru, Rh and Ir, derived from measurements, the mean absolute error was 0.33 eV (29% of the mean size) in rev-vdW-DF2, 0.49 (43%) in r²SCAN+rVV10, 0.33 (29%) in optB88-vdW and 0.29 (25%) in RPBE. In rev-vdW-DF2, all of them were too strong. RPBE's error is mostly that of NH₃ and two alkanes, which it binds too weakly or not at all. In rev-vdW-DF2, 7 differences between them of over 0.2 eV (0.61 on average) were 25% off, and 100% had the right sign. So rev-vdW-DF2 missed our pass mark (0.2 eV and 25%, with differences under 50% off and 85% right in sign). Trends between faces are barely tested. No measured case had a halogen, a precursor or a large ligand, or was on Mo or a compound.", "That check is of clean faces. Among spectators only two values were checked, water's binding among O on Ru and CO's barrier to burning among O on Rh (with 0.44 of a layer, against the measured 0.5), and the mean absolute error was 0.18 eV (20% of the mean size) in rev-vdW-DF2, 0.33 (37%) in r²SCAN+rVV10, 0.18 (21%) in optB88-vdW and 0.27 (30%) in RPBE. These are too few for a pass.", "A lower arrangement may exist. A fragment that is no step's reactant has seldom had such a start.", "Of 161 random states and tops on covered faces, a search twice as long from another seed found one lower by over 0.1 eV for 29 (18%), by 1.12 eV at most, and only a higher one for 25. It found one for 1 of the 2 that had none.", "In 14 random cases with no spin in the narrower cells, VASP's r²SCAN+rVV10 gave the saddles' heights over their two ends within 0.008 eV of this program's on average (1.0% of their mean size), and 0.04 eV at worst."], "search": "The learned potential PET-MAD relaxed 72 starts, and then 32 changes to the lowest. Another learned potential relaxed the lowest again. DFT relaxed 5 of the proposed structures.", "reaction": "0.5 H2(g) → H*", "its_energy_eV": {"covered": {"rev-vdW-DF2": -0.44, "r²SCAN+rVV10": -0.55, "optB88-vdW": -0.4, "RPBE": -0.29, "range": "0.26 eV, 62% of their mean size (0.15 eV without RPBE)", "signs": "agree"}, "clean": {"rev-vdW-DF2": -0.5, "r²SCAN+rVV10": -0.62, "optB88-vdW": -0.47, "RPBE": -0.37}}, "rise_from_the_clean_face_eV": {"rev-vdW-DF2": 0.06, "r²SCAN+rVV10": 0.07, "optB88-vdW": 0.07, "RPBE": 0.09, "range": "0.03 eV, of values near zero (0.01 eV without RPBE)", "signs": "agree"}, "in_rev-vdW-DF2": {"bonded": "H to 1 Ir", "bonded_on_the_clean_face": "H to 1 Ir", "bonds_to_the_slab_Å": {"H1–Ir(s)": [1.6]}, "bader_charge_e": -0.07, "work_function_eV": {"the_layer_alone": 4.89, "with_it": 4.89}, "wavenumbers_cm-1": "471 475 2108", "to_the_nearest_spectators_Å": ["H1–C(l) 3.21", "H1–C(l) 3.21", "H1–C(l) 4.15"], "structure_Å": "H1 0.00 0.00 1.57; Ir(s) -0.01 0.00 -0.03; C(l) -0.05 3.19 1.20; C(l) -2.78 -1.55 1.20; C(l) 4.05 0.82 1.20"}, "run_times": ["a search for a fragment's layers with the learned potential PET-MAD (136 atoms): 1,180 s on 16 vCPUs (AMD EPYC).", "anneals by molecular dynamics, and relaxations with a learned potential, and not DFT (104 atoms): 106 s on one shared H100.", "relaxations with a learned potential, and not DFT, 2 runs (104 to 105 atoms): 1 s each on one shared H100.", "rev-vdW-DF2 relaxation of a slab in our DFT code, 9 runs (104 to 105 atoms): 71 to 188 s each on 16 vCPUs (AMD EPYC, Intel Xeon).", "rev-vdW-DF2 single point on a slab in our DFT code, with a search for lower electronic states, 3 runs (104 to 105 atoms): 42 to 1,361 s each on 16 vCPUs (AMD EPYC, Intel Xeon).", "a search for a fragment's poses with the learned potential PET-MAD (97 atoms): 74 s on 16 vCPUs (Intel Xeon).", "a search for a fragment's poses among spectators with the learned potential PET-MAD (105 atoms): 186 s on 16 vCPUs (AMD EPYC).", "r²SCAN+rVV10 single point on a slab in our DFT code, with a search for lower electronic states, 2 runs (104 to 105 atoms): 216 to 235 s each on 16 vCPUs (AMD EPYC).", "optB88-vdW single point on a slab in our DFT code, with a search for lower electronic states, 2 runs (104 to 105 atoms): 79 to 81 s each on 16 vCPUs (AMD EPYC).", "RPBE single point on a slab in our DFT code, with a search for lower electronic states, 2 runs (104 to 105 atoms): 54 to 70 s each on 16 vCPUs (AMD EPYC).", "rev-vdW-DF2 force constants of an adsorbate by finite differences in our DFT code (105 atoms): 210 s on 16 vCPUs (AMD EPYC)."]}